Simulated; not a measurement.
{"formula": "Sc5Mg2Ni2Cu", "space_group": "P4/mbm", "property": "optical response and colour of a metal", "method": {"name": "r²SCAN", "program": "dft", "known_error": "In our tests on 21 metals, its reflectance near 633 nm missed the measured one by 4 percentage points in the median, but by 19 to 28 in copper, TiN and AuAl₂, and in an earlier test by 38 in VN."}, "notes": ["The spectrum is that of independent particles, without local fields or spin–orbit coupling. The free electrons' damping isn't calculated, but taken as 0.1 eV. The transitions between bands are smeared by 0.1 eV, and their lifetimes, which would smooth peaks and dips, are left out.", "A reflectance is a flat surface's at normal incidence, and the colour is that of its mirror reflection in daylight. They and ε are means over polarisations. The film is free-standing and has that mean ε, and the sunlight is AM1.5G. The sphere is far smaller than the wavelength, and a value for a range is a mean over photon energy.", "The lowest plasmon is taken as the first energy at which ε₁ rises through zero with an ε₂ under 2, or under 5 if that zero is sharp. The strongest peak of energy loss can lie far higher. Over 8 eV ε₁ often grazes zero, so the plasmon can be many eV wide, and another zero could have counted. Its energy hasn't been tested against measurement."], "values": {"unscreened_plasma_energy_of_free_electrons_eV": 2.8, "least_unscreened_plasma_energy_over_polarisations_eV": 2.31, "polarisation_of_plasmon_and_onset": "along c", "lowest_plasmon_eV": 12.59, "interband_onset_eV": null, "reflectance_percent": {"450 nm": 52, "550 nm": 50, "633 nm": 54, "650 nm": 55}, "permittivity_at_633_nm": {"ε1": -4.3, "ε2": 14}, "interband_ε2": {"0.5 eV": 88, "0.75 eV": 56, "1 eV": 33, "1.25 eV": 23, "1.5 eV": 18, "2 eV": 13, "3 eV": 9.5, "5 eV": 6.7}, "plasmonic_quality_−ε1/ε2_at_633_nm": 0.31, "colour_CIELAB": {"L*": 77, "a*": 2, "b*": -1, "C*": 2}, "sunlight_absorbed_by_an_opaque_piece_percent": 40, "daylight_through_a_10_nm_film_percent": 32, "width_of_hyperbolic_range_eV": 0.0, "absorption_of_a_small_sphere_in_water_um2_per_um3": {"400 to 700 nm": 22, "700 to 1350 nm": 6.4}, "mean_interband_ε2_from_800_to_2500_nm": 40}, "structure": {"cell": {"a": 10.918, "c": 3.266}, "sites": [["Sc", "2c", 0, 0.5, 0.5], ["Sc", "8j", 0.0682, 0.2, 0.5], ["Mg", "4g", 0.1757, 0.6757, 0], ["Ni", "4g", 0.3686, 0.8686, 0], ["Cu", "2a", 0, 0, 0]], "relaxed_in": "r²SCAN", "starting_structure": "a calculated one from the Alexandria database"}, "ground_state": {"method": "r²SCAN", "program": "dft", "energy_above_hull_meV_per_atom": 15, "magnetic_order": "none"}, "notes_on_the_results": {"notes": ["The free electrons' plasma energy is 2.80 eV (2.3 across c and 3.6 along c). The plasmon is given for light polarised along c, where the crystal conducts best. That polarisation's ε₁ first rises through zero at 1.96 eV, but with an ε₂ of 11 that is too damped to count as a plasmon. The lowest zero that is sharp, or has little loss, is the plasmon at 12.59 eV.", "Up to 8 eV, the mean ε₂ of the transitions between bands has a local peak of 8.8 at 5.4 eV. For light polarised along c, the ε₂ of the transitions between bands is already over 1 at 0.3 eV, the lowest energy that is looked at, so no onset is given. A clear window, in which it stays under 1 just above the plasmon, is looked for only where the plasmon lies under 5 eV.", "At 633 nm, by axis, ε is −6.3 + 15i across c and −0.14 + 10i along c. Depending on the polarisation, it reflects 59% across c and 43% along c, a contrast of 16 points.", "Between 0.5 and 5 eV, a small sphere of it in water absorbs with its most prominent peak at 4.40 eV, where its cross-section for each volume is 67 μm² per μm³ and ε is −1.5 + 5.5i for the polarisation that absorbs most. The sphere's plasmon needs ε₁ near −3.5 and a small ε₂.", "From 4.75 eV to 5.36 eV, ε₁ is negative for one polarisation and positive for another, and that is the widest of several such stretches. But to count as hyperbolic it has to be larger in size than ε₂ in both, and no such range is 0.05 eV wide. Within that stretch it comes nearest at 5.20 eV, where ε is 1.5 + 7.7i across c and −1.7 + 8.4i along c."]}, "run_times": {"this_property": ["r²SCAN single point with independent-particle optics (20 atoms, 144 k-points, 36-point k-mesh for the optics, 316 bands, k·p interpolation between the k-points): 3.5 min on 4 vCPUs (AMD EPYC)."]}}